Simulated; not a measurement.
{"formula": "ZrGeO4", "space_group": "I4_1/a", "property": "relaxed structure and ground state", "method": {"name": "BEEF-vdW", "program": "VASP 6.6.1", "in_general": "The crystal is relaxed with density functional theory in VASP, a plane-wave PAW code, using BEEF-vdW, a nonlocal van der Waals functional that was trained on molecules, solids and surfaces, with spin. DFT starts from a learned potential's guess (PET-MAD or PET-OMat) where that lies near the starting structure, and from the starting structure too where the guess goes far. A few collinear magnetic orders are tried wherever a moment survives, and the relaxation keeps the starting symmetry unless such an order lowers it. All this is at 0 K, for perfectly ordered crystals, without zero-point energy, spin–orbit coupling or a Hubbard U. VASP gives the energies, forces and stresses, and our own optimiser moves the atoms and the cell, with the stress corrected for the finite cutoff."}, "values": {"volume_Å3_per_atom": 10.85, "density_g_per_cm3": 5.81, "formation_energy_eV_per_atom": -2.524, "band_gap_eV": 3.82, "least_direct_gap_eV": 3.95, "magnetic_order": "none"}, "structure": {"origin_choice": 2, "cell": {"a": 4.921, "c": 10.753}, "sites": [["Zr", "4a", 0, 0.25, 0.125], ["Ge", "4b", 0, 0.25, 0.625], ["O", "16f", 0.1737, 0.0179, 0.2941]], "relaxed_in": "BEEF-vdW", "starting_structure": "a measured one from the Crystallography Open Database", "before_relaxation": {"space_group": "I4_1/a", "origin_choice": 2, "cell": {"a": 4.866, "c": 10.55}, "sites": [["Zr", "4a", 0, 0.25, 0.125], ["Ge", "4b", 0, 0.25, 0.625], ["O", "16f", 0.1726, 0.0164, 0.2928]]}}, "measured": ["Measured at an unlisted temperature: a = 4.866 Å and c = 10.550 Å (Ennaciri et al., Materials Research Bulletin 19, 793, 1984; COD 1542115). The relaxed volume is 4.2% larger. In the measured cell, the relaxed fractional coordinates put every atom within 0.02 Å of its measured place."], "notes_on_the_results": {"notes": ["Relaxed ZrGeO₄: space group I4_1/a, 12 atoms in the primitive cell, 10.85 Å³ per atom, 5.81 g/cm³", "Neighbours: Zr has 8 O (4 at 2.15 and 4 at 2.31 Å) [ZrO₈ triangular dodecahedron]. Ge has 4 O at 1.80 Å [GeO₄ tetrahedron, angles 104 to 122°]. O has 1 Ge at 1.80 Å and 2 Zr at 2.15 and 2.31 Å. The shortest Zr–Ge distance is 3.48 Å, Zr–Zr 3.64 Å and Ge–Ge 3.64 Å.", "Formation energy: −2.524 eV per atom, from hcp Zr (space group P6_3/mmc), Ge (space group Fd-3m) and O₂ molecules.", "Magnetism: no moments survive from a start with parallel spins.", "Band gap (BEEF-vdW): 3.82 eV, indirect, from Γ to a point near k = (0.56, 0.13, 0.03). The least direct gap is 3.95 eV, at a point near k = (0.59, 0.11, 0.02). Here k is in the reciprocal axes of the conventional cell."]}, "run_times": {"this_calculation": ["VASP, BEEF-vdW single point, 2 runs (12 atoms): 56 s (32 k-points, spin-polarised, light settings) and 99 s (144 k-points) on 16 vCPUs (AMD EPYC).", "The learned potential PET-OMat, finite-difference Hessian to precondition DFT's relaxation (12 atoms): 16 s on 4 vCPUs (AMD EPYC).", "VASP, BEEF-vdW relaxation (12 atoms, 32 k-points, 4 steps): 87 s on 16 vCPUs (AMD EPYC).", "VASP, BEEF-vdW single point with band energies (12 atoms, 75 k-points, bands at 130 k-points): 2.9 min on 16 vCPUs (AMD EPYC).", "Together these used 1.9 vCPU-hours."]}}